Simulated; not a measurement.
{"formula": "Ca5Sn2As6", "space_group": "Pbam", "property": "point defect", "of": {"defect": "Sn on Ca's site", "site": ["Ca", "4g", 0.1234, 0.2396, 0]}, "method": {"name": "HSE06 supercell at one k-point, with the atoms held where r²SCAN+rVV10 left them after a search in PBEsol, and corrected for its size", "program": "VASP 6.6.1, with our DFT code for the band gap and the permittivities, and pydefect 0.10.1 for the correction"}, "notes": ["Charges from +2 to 0 were calculated, in a supercell of 78 atoms whose images lie 11.8 Å apart. There, at one mean-value k-point, away from Γ, VASP relaxed 13 defect structures with PBEsol, and then, with r²SCAN+rVV10, the best at each charge that the defect held. A relaxation stops, often at its first step in the second functional, once it is predicted to gain under 4 meV more in the first or 8 meV in the second, and that gain is counted. One that runs out of steps may have up to 50 meV left. The size correction (after Kumagai and Oba) uses a static permittivity of 18 to 21 by axis. Of three sites it is on the one that is lowest at a charge of +2, by 0.36 and 0.39 eV in PBEsol. Its other charges were started only there, and on another site its levels may differ.", "VASP then ran HSE06 on three of the defect's structures and on the perfect cell, with the atoms held. Those are the states that were stable in r²SCAN or might become so, and the hybrid hasn't tested any other charge. The valence-band top is the perfect cell's highest level, moved by r²SCAN's step from its k-point to the true top, and the gap of 0.8 eV is HSE06's by our DFT code. These values leave out spin–orbit coupling, which hardly changes the ground state's gap.", "Only the nearest neighbours are listed, so longer bonds may be left out."], "caution": "Some of these results are doubtful; see the notes after them.", "values": {"host_band_gap_eV": 0.8, "stable_charges": [0], "further_charges_may_be_stable": true, "transition_levels": []}, "structure": {"cell": {"a": 11.806, "b": 13.577, "c": 4.124}, "sites": [["Ca", "2a", 0, 0, 0], ["Ca", "4g", 0.1234, 0.2396, 0], ["Ca", "4g", 0.128, 0.5656, 0], ["Sn", "4h", 0.2141, 0.8927, 0.5], ["As", "4g", 0.1259, 0.7982, 0], ["As", "4h", 0.0674, 0.3877, 0.5], ["As", "4h", 0.1693, 0.0808, 0.5]], "relaxed_in": "r²SCAN+rVV10", "starting_structure": "a calculated one from the Materials Project"}, "ground_state": {"method": "r²SCAN+rVV10", "program": "our DFT code", "energy_above_hull_meV_per_atom": 0, "magnetic_order": "none"}, "notes_on_the_results": {"notes": ["A charge of +1 or +2 isn't counted, since its last carriers may belong to the host, and stay near the defect only in so small a cell. But it may be a real state of the defect.", "As the Fermi level rises through the gap, the defect's charge seems to go from +2 to +1, then 0. (+2/+1) isn't settled, and came out 0.01 eV above the valence-band top and 0.79 eV below the conduction-band bottom. (+1/0) isn't settled, and came out 0.13 eV above the valence-band top and 0.67 eV below the conduction-band bottom. No negative state was found to be stable in the gap.", "Counting from the valence-band top, the study from r²SCAN+rVV10's energies, in the same gap, has no level in the gap.", "At a charge of +2, it has 6 As at 2.74 to 3.10 Å, 1 Ca at 3.41 Å and 2 Sn at 3.63 to 3.66 Å, where Ca had 6 As at 2.96 to 3.06 Å, 2 Sn at 3.50 Å and 1 Ca at 3.56 Å. At a charge of +1, with one unpaired electron and 48% of the atoms' spin on one Sn and two As, it has 6 As at 2.78 to 3.17 Å, 1 Ca at 3.41 Å and 2 Sn at 3.63 Å, where Ca had 6 As at 2.96 to 3.06 Å, 2 Sn at 3.50 Å and 1 Ca at 3.56 Å. At a charge of 0, it has 6 As at 2.84 to 3.22 Å, 1 Ca at 3.43 Å and 2 Sn at 3.59 Å, where Ca had 6 As at 2.96 to 3.06 Å, 2 Sn at 3.50 Å and 1 Ca at 3.56 Å.", "No run was made at a negative charge, since the search stops where PBEsol shows no level of the defect's own for more electrons, so such a state isn't ruled out. That near the valence-band top, and at so high a charge, (+2/+1) may not lie in the gap at all, given the error of the correction for the cell's size. Not every starting structure settled in the search for a distortion that traps an electron at a charge of +2, so a lower state at a charge of +1 may have been missed.", "The remaining notes are on the crystal's structure and ground state.", "At its size, the gap in r²SCAN+rVV10 is typically 20 to 40% too narrow, by our tests, and can be under half the real one."], "on_the_method": {"known_error": "This sort of defect wasn't checked systematically, but donors' levels deeper than 0.1 eV were 0.3 eV from measured ones on average, and anion vacancies' 0.5 eV."}}, "run_times": {"this_property": ["Our DFT code, r²SCAN single point (26 atoms, 20 k-points): 49 s on 4 vCPUs (AMD EPYC).", "Our DFT code, r²SCAN single point (26 atoms, 72 k-points): 22 s on 16 vCPUs (AMD EPYC).", "Our DFT code, r²SCAN single point with band energies, 2 runs (26 atoms, 40 k-points): 20 s (bands at 21 k-points) and 45 s (bands at 75 k-points) on 16 vCPUs (AMD EPYC).", "Our DFT code, HSE06 single point with band energies (26 atoms, 24 k-points, bands at 7 k-points): 7.2 min on 32 vCPUs (AMD EPYC).", "Our DFT code, r²SCAN single point with band energies (26 atoms, 32 k-points, bands at 4 k-points): 47 s on 4 vCPUs (AMD EPYC).", "Our DFT code, r²SCAN DFPT Γ-point phonons, permittivity and Born charges with their ground state (26 atoms, 72 k-points, further k-points of its own for the field's response): 9.7 min on 16 vCPUs (AMD EPYC).", "pydefect, finite-size charge corrections, 12 runs: 2 to 3 s each on 4 vCPUs, summing to 29 s.", "Its runs, timed or not, include those on the perfect crystal, and the semilocal search for the defect's structures."]}}